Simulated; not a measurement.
{"formula": "Cu2Cr3GeS8", "space_group": "R-3m", "property": "surface energy and work function", "of": {"face": "(1 0 -1 1)", "termination": "half a plane of Cr, with Cu at 0.73 Å beneath it as cut"}, "method": {"name": "r²SCAN on a slab", "program": "dft", "known_error": "In our r²SCAN tests on four faces of Fe and Ni, work functions were 0.25 to 1.0 eV too low, and Fe's mean surface energy matched measurement; other magnets' are untested."}, "notes": ["The slab was started in the crystal's magnetic order, and no other was tried at the face.", "The surface stress is rough: in our test on one face of a metal, it went from 0.8 to 1.9 N/m with the mesh and the thickness.", "The moments are sizes, for each element's outermost atoms, however deep those lie. Each is within a sphere whose radius is about 0.4 of its atom's shortest bond, so a change in that bond at the face changes the value by that alone.", "The cut leaves half of one plane on each side, and a face that ends in a whole plane can have very different values.", "The cut breaks 7.1 Cr–S (2.39 to 2.40 Å) and 4.7 Cu–S (2.27 Å) bonds per nm², for the two new faces together.", "The slab is bare and stoichiometric. A learned potential (PET-OMat) chose its cut and starting positions, from which r²SCAN relaxed it. A reconstruction may have been missed, and no other thickness was tried.", "The remaining notes are on the crystal's structure and ground state.", "Without a U, r²SCAN can turn an insulating sulfide or selenide with moments into a metal, as r²SCAN did GaV₄S₈ in our tests, though most such metals had no gap in HSE06 either.", "r²SCAN can give a metal moments that are too large, or that the real one lacks, and can choose the wrong order."], "structure": {"cell": {"a": 6.971, "c": 17.23}, "sites": [["Cu", "6c", 0, 0, 0.3728], ["Cr", "9d", 0.5, 0, 0.5], ["Ge", "3a", 0, 0, 0], ["S", "6c", 0, 0, 0.2417], ["S", "18h", 0.1578, 0.8422, 0.0867]], "relaxed_in": "r²SCAN", "starting_structure": "a guess, made by putting other elements into another crystal's structure, and relaxing or resizing it with learned potentials", "slab": {"atoms": 56, "thickness_A": 11.4, "surface_cell": {"a": 6.97, "b": 12.17, "gamma": 90.0}}}, "values": {"surface_energy_J_per_m2": 0.91, "work_function_eV": 4.93, "tensile_surface_stress_averaged_over_directions_N_per_m": -0.2, "outer_atoms_move_out_from_slab_middle_A": {"Cr": -0.28}, "moment_within_spheres_of_topmost_atoms_μB": {"Cr": 2.9}, "their_moment_within_spheres_in_the_crystal_μB": {"Cr": 2.68}}, "ground_state": {"method": "r²SCAN", "program": "dft", "energy_above_hull_meV_per_atom": 0, "magnetic_order": "antiferromagnetic"}, "notes_on_the_results": {"notes": ["Another cut of this face gives 0.96 J/m², as the mean of its two sides."]}, "run_times": {"this_property": ["The learned potential PET-OMat, first guess at the structure, which DFT may not use (28 atoms): 11 s on 4 vCPUs (AMD EPYC).", "The learned potential PET-OMat, screening and relaxations of candidate slabs, 4 runs: from 78 s (at most 96 atoms, 1 face) to 5.7 min (at most 96 atoms, 7 faces) on 16 vCPUs, summing to 10 min.", "r²SCAN relaxation in a fixed cell, 6 runs (spin-polarised, cell with vacuum): from 51 s (28 atoms, 36 k-points, 5 steps) to 12 min (84 atoms, 18 k-points, 6 steps) on 16 vCPUs, summing to 28 min.", "r²SCAN single point, 10 runs (spin-polarised): from 22 s (28 atoms, 64 k-points, cell with vacuum) to 9.6 min (84 atoms, 32 k-points, cell with vacuum) on 16 vCPUs, summing to 38 min.", "Together these used 20 vCPU-hours.", "These runs were for 6 cuts of its faces together."]}}